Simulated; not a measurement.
{"property": "migration barrier, by several methods", "host": "ZrO2", "host_structure": "monoclinic", "defect": "interstitial He", "charge": 0, "unpaired_electrons": 0, "definition": "The highest point of the lowest path that was found on which the guest can travel without end in at least one direction, counted from the defect's lowest form (a form is a relaxed local minimum), at a fixed charge and spin. As for diffusion in equilibrium, the path needn't pass through that form, though a guest that starts there has to get out of it first. The guest may take a host atom's site while that atom stays beside it (within 3.3 Å for the lowest form, unless the path has a lower one, and about 4.7 Å on the way, or 0.3 Å more in the larger cell). It leaves out the energy to form the defect, and any trapping at others. That path is r²SCAN's, for travel within the (1 0 0) plane. Only this charge was tried. It needn't be the stable one at a given Fermi level.", "in_every_method": "The structures are r²SCAN's, in fixed supercells on the host's r²SCAN lattice, and the other methods' values are at those. A method shares the doubts of those that it builds on. There is no zero-point, thermal or spin–orbit term, and the two functionals have no added dispersion term. The values are for supercells with no spin polarisation, and a state with opposite moments on two parts of the defect can be lower.", "check_against_measurements": "The only measured barriers of interstitials in oxides were of H, Li and He in TiO₂, SnO₂ and In₂O₃. The methods agreed far better with each other than with those. The search can miss a lower form or path, which no later method would mend, and a measured barrier can include trapping or be along a harder direction.", "methods": [{"method": "r²SCAN", "program": "dft", "how": "Plane-wave PAW DFT, on the host's r²SCAN lattice, with the supercell fixed and all atoms free. Forms were relaxed from many starts and joined by climbing-image elastic bands, in r²SCAN at 420 eV, in 96 sites with one mean-value k-point. The search then went on from its low forms and hops in 240 sites with the Γ point. In all it took 69 relaxations and 23 bands in r²SCAN. r²SCAN's barrier is from single points on the deciding structures, at 520 eV with one mean-value k-point. Those runs were made earlier, and aren't among the times below.", "known_error": "It missed 5 measured barriers in oxides by 0.42 eV on average (at worst 1.16 too low).", "barrier_eV": 1.62}, {"method": "HSE06", "program": "dft", "how": "r²SCAN's value, plus the change from r²SCAN to HSE06 in self-consistent single points, in 96 sites at 520 eV with one mean-value k-point.", "known_error": "It missed 5 measured barriers in oxides by 0.44 eV on average (at worst 1.17 too low).", "barrier_eV": 1.55}, {"method": "RPA+ on r²SCAN's orbitals", "program": "dft", "how": "r²SCAN's value, plus the change from r²SCAN to exact exchange with random-phase correlation and a local short-range correction, evaluated once on r²SCAN's orbitals. That is for the whole cell of 96 sites at 500 eV, without the cores' correlation, at the one k-point (½, ½, 0).", "known_error": "It missed 5 measured barriers in oxides by 0.47 eV on average (at worst 1.16 too low). Another k-point moved its change by up to 0.24 eV in a test with a small gap, and by 0.03 or less in four others.", "barrier_eV": 1.67, "each_run_with_its_scf": ["28.4 minutes on 32 vCPUs, with 28 GiB", "25.2 minutes on 32 vCPUs, with 28 GiB"]}, {"method": "RPA+ on HSE06's orbitals", "program": "dft", "how": "HSE06's value, plus the change from HSE06 to exact exchange with random-phase correlation and a local short-range correction, evaluated once on HSE06's orbitals. That is for the whole cell of 96 sites at 500 eV, without the cores' correlation, at the one k-point (½, ½, 0).", "known_error": "It missed 5 measured barriers in oxides by 0.47 eV on average (at worst 1.16 too low). Other k-points moved its change by up to 0.05 eV in five hops in Si and Ge.", "barrier_eV": 1.68, "each_run_with_its_scf": ["37.2 minutes on 32 vCPUs, with 40 GiB", "34.2 minutes on 32 vCPUs, with 40 GiB"]}, {"method": "CCSD(T) embedded in RPA+", "program": "dft", "how": "The value in RPA+ on HSE06's orbitals, plus the change when coupled cluster with singles, doubles and perturbative triples replaces it for 66 electrons on and around 1 He, 6 O and 2 Zr, in the same cell and at the same k-point. It keeps about 8 to 11 virtual natural orbitals for each occupied one, with an MP2 correction for more. The rest of the crystal stays in RPA+.", "known_error": "It missed 5 measured barriers in oxides by 0.46 eV on average (at worst 1.13 too low). A larger region or more virtual orbitals moved it by up to 0.03 eV in five simple closed-shell hops.", "barrier_eV": 1.65, "each_run_with_its_scf_and_rpa": ["81.2 minutes on 32 vCPUs, with 40 GiB", "89.0 minutes on 32 vCPUs, with 42 GiB"]}], "warnings_in_those_runs": {"correlation_precision": "With these settings, the correlated method runs partly below double precision."}, "structures": {"about": "r²SCAN's places in the smaller cell, in Å, of the atoms near the change, at the minimum and then at the saddle, where like atoms are paired by nearness. The saddle needn't lie beside the minimum, so the arrows needn't show a single hop, and an atom's periodic image may be nearer to the guest than the place that is shown. A star marks CCSD(T)'s region.", "unit_cell_ang": [[5.154, 0.0, 0.0], [0.0, 5.226, 0.0], [-0.872, 0.0, 5.259]], "supercell_ang": [[-1.744, 0.0, 10.518], [9.436, 0.0, 5.259], [-0.872, 10.451, 5.259]], "atoms": ["He* 0.00 0.00 0.00 → -0.27 1.60 0.66", "O* -1.75 1.18 0.38 → -1.99 0.93 0.42", "O* 0.69 0.75 2.05 → 0.74 0.71 2.06", "O* 0.16 3.35 1.04 → 0.30 3.52 0.97", "Zr* -0.60 2.71 -0.87 → -0.52 2.80 -0.96", "O* 1.18 1.65 -0.63 → 1.26 1.72 -0.69", "O* 0.67 -1.11 -1.66 → 0.59 -0.98 -1.56", "Zr* -1.05 -0.35 1.79 → -1.06 -0.42 1.79", "O* 0.12 -1.94 1.09 → 0.15 -1.88 1.05", "Zr 1.89 2.26 1.32 → 1.94 2.28 1.33", "O -2.15 -1.39 0.12 → -2.17 -1.50 0.10", "Zr 2.35 0.08 -1.33 → 2.33 0.10 -1.30", "Zr -0.59 -2.55 -0.87 → -0.59 -2.53 -0.89", "O -1.24 1.19 -2.25 → -1.25 1.23 -2.23", "O -2.17 3.84 0.12 → -2.12 3.77 0.09", "O -2.13 1.20 3.00 → -2.13 1.20 3.00", "Zr -2.84 0.10 -1.28 → -2.86 0.06 -1.28", "Zr -3.28 2.27 1.34 → -3.32 2.23 1.33", "O 2.98 -1.40 0.11 → 2.99 -1.39 0.12"]}, "run_times": ["r²SCAN single point, in the DFT code, 2 runs (97 atoms): 10 s each on 16 vCPUs (AMD EPYC).", "HSE06 single point, in the DFT code, 2 runs (97 atoms): 93 to 94 s each on 16 vCPUs (AMD EPYC).", "RPA+ single point on r²SCAN's orbitals, in the DFT code, 2 runs (97 atoms): 1,513 to 1,703 s each on 32 vCPUs (AMD EPYC).", "RPA+ single point on HSE06's orbitals, in the DFT code, 2 runs (97 atoms): 2,053 to 2,233 s each on 32 vCPUs (AMD EPYC).", "CCSD(T) within RPA+ single point on HSE06's orbitals, in the DFT code, 2 runs (97 atoms): 4,871 to 5,341 s each on 32 vCPUs (AMD EPYC)."]}